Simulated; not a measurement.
{"formula": "CuRhO2", "space_group": "P6_3/mmc", "property": "relaxed structure and formation energy", "method": {"name": "r²SCAN", "program": "dft", "known_error": "On oxides and halides in our tests, it missed measured formation enthalpies by 0.07 eV per atom and volumes by 1% on average. Its competing phases and elements may have used any of our builds. Put on one zero, their energies agreed within 0.13 meV per atom in nine of ten, but about one magnetic run in fifty ended in another state."}, "notes": ["A learned potential took the relaxation's first steps, and DFT finished it. No distortion of lower symmetry was looked for, except any that an order of spins or orbitals brings, so the crystal may be unstable against one.", "The hull is built from a list of measured and predicted phases of these elements, in the same method. Most of those were relaxed by a learned potential and then loosely by DFT, which in a few left the potential's cell as it was.", "In our tests the cohesive energies of 22 transition metals missed by 0.4 eV per atom on average, and a compound carries its elements' errors in proportion.", "The formation energy is relative to fcc Cu, fcc Rh and O₂ molecules.", "r²SCAN binds monovalent Cu in oxides too weakly against divalent Cu and the metal, by about 0.1 eV for each Cu atom in our test against measurement. So it makes Cu₂O unstable against CuO and Cu, though the real one is stable.", "r²SCAN puts Cu's and Ag's filled d levels too high, so such a compound's gap is typically 0.8 to 1.5 eV too narrow, and can close."], "values": {"formation_energy_eV_per_atom": -0.801, "energy_above_hull_meV_per_atom": 0, "cohesive_energy_eV_per_atom": 4.55, "band_gap_eV": 1.0, "gap_is_direct": false, "least_direct_gap_eV": 1.47, "density_g_per_cm3": 7.04, "volume_Å3_per_atom": 11.69, "magnetic_order": "none", "dimensions_of_bonding": 3, "is_polar": false, "nearest_neighbours_Å": {"Cu–O": 1.83, "Rh–O": 2.05}, "neighbours": {"Cu": "2 O at 1.83 Å (180° apart)", "Rh": "6 O at 2.05 Å [RhO₆ octahedron, angles 82 to 98°]", "O": "1 Cu at 1.83 Å and 3 Rh at 2.05 Å"}, "shortest_distances_of_other_pairs_Å": {"Cu–Cu": 3.08, "Rh–Rh": 3.08, "Cu–Rh": 3.35}, "lowest_mixture_of_other_formulas": [{"formula": "CuRh2O4", "space_group": "Pnma", "share_of_atoms": 0.583, "formation_energy_eV_per_atom": -0.871, "structure_is_by_analogy": true}, {"formula": "CuO", "space_group": "C2/c", "share_of_atoms": 0.333, "formation_energy_eV_per_atom": -0.771, "structure_is_from": "the Materials Project"}, {"formula": "Rh", "share_of_atoms": 0.083}], "energy_above_that_mixture_meV_per_atom": -36}, "measured": ["Measured on CuRhO2 (3-layer polytype, R-3m): band gap 1.9 eV (powder, absorption edge in diffuse reflectance).", "Measured on CuRhO2 (R-3m): optical gap 1.9 eV (roughly, at an unstated temperature, by diffuse reflectance, on a powder).", "Measured on CuRhO2 (R-3m): volume 11.71 Å³/atom (diffraction)."], "structure": {"cell": {"a": 3.085, "c": 11.351}, "sites": [["Cu", "2c", "1/3", "2/3", 0.25], ["Rh", "2a", 0, 0, 0], ["O", "4f", "1/3", "2/3", 0.0892]], "relaxed_in": "r²SCAN", "before_relaxation": {"source": "a calculated one from the Open Quantum Materials Database", "space_group": "P6_3/mmc", "cell": {"a": 3.107, "c": 11.38}, "sites": [["Cu", "2c", "1/3", "2/3", 0.25], ["Rh", "2a", 0, 0, 0], ["O", "4f", "1/3", "2/3", 0.0891]]}}, "notes_on_the_results": {"notes": ["Through its 6 O, Rh shares edges with 6 Rh. That count leaves out Cu.", "Another structure of this formula, a measured one (COD 1008162) in space group R-3m, is level with the crystal, and has nearly the same volume.", "No lower state came from starting with parallel or opposed spins.", "The band gap is indirect, from H to a point near k = (0.32, 0, 0). The least direct gap lies at a point near k = (0.31, 0, 0). Here k is in the reciprocal axes of the conventional cell."]}, "run_times": {"relaxation_and_ground_state": ["The learned potential PET-MAD, first guess at the structure, which DFT may not use (8 atoms): 11 s on 4 vCPUs (AMD EPYC).", "r²SCAN single point, 4 runs (8 atoms): from 6 s (128 k-points, spin-polarised) to 12 s (576 k-points) on 4 vCPUs (AMD EPYC), summing to 36 s.", "r²SCAN relaxation (8 atoms, 128 k-points, 5 steps): 5 s on 4 vCPUs (AMD EPYC).", "r²SCAN single point with band energies, 2 runs (8 atoms, 128 k-points): 7 s (bands at 20 k-points) and 10 s (bands at 80 k-points) on 4 vCPUs (AMD EPYC).", "Together these used 4.6 vCPU-minutes."]}}